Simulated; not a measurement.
{"formula": "RbNaMnCl6", "space_group": "P312", "property": "effective masses", "method": {"name": "r²SCAN+U+rVV10 without spin–orbit coupling or phonons, as the bare bands' conductivity masses, averaged over each edge's carriers at 300 K", "program": "The DFT code and BoltzTraP2 26.3.1"}, "notes": ["A carrier's mass is the harmonic mean over directions.", "The distance to the next band is the least at one k-point, among the states within 0.1 eV of the edge.", "A density-of-states mass is that of one band with both spins which would hold as many carriers.", "The moments are held in their order, which a real crystal may have lost at 300 K. Another order, even of nearly the same energy, can halve or double a heavy mass.", "These masses can depend strongly on the U, and with the same U two codes differed by a quarter in one of our tests. Real carriers in such a crystal may hop as small polarons, which are left out.", "Coordinates of k are in the reciprocal axes of the conventional cell.", "The remaining notes are on the crystal's structure and ground state.", "In our tests on five chlorides and bromides, the gap in r²SCAN with a U was up to 1.5 eV too narrow.", "r²SCAN+U+rVV10 can choose the wrong magnetic order, or give one to a crystal that really has none."], "caution": "Some of these results are doubtful; see the notes after them.", "structure": {"cell": {"a": 6.685, "c": 6.805}, "sites": [["Rb", "1a", 0, 0, 0], ["Na", "1d", "1/3", "2/3", 0.5], ["Mn", "1f", "2/3", "1/3", 0.5], ["Cl", "6l", 0.3932, 0.0498, 0.6965]], "relaxed_in": "r²SCAN+U+rVV10 (U = 1.7 eV on Mn)", "starting_structure": "a calculated one from the Alexandria database"}, "values": {"electron_mass_mₑ": 9.7, "electron_masses_by_direction_mₑ": {"in the ab plane": 11, "along c": 7.8}, "electron_density_of_states_mass_mₑ": 9.5, "effective_density_of_conduction_states_at_300_K_per_cm3": 7.3e+20, "conduction_bottom_at": "near k = (0.67, −0.33, 0.17)", "distance_to_the_next_conduction_band_of_its_spin_eV": 0.01, "distance_to_the_conduction_bottom_of_the_other_spin_eV": 1.73, "hole_mass_mₑ": 27, "hole_masses_by_direction_mₑ": {"in the ab plane": 32, "along c": 21}, "hole_density_of_states_mass_mₑ": 24, "effective_density_of_valence_states_at_300_K_per_cm3": 2.9e+21, "valence_top_at": "M", "distance_to_the_next_valence_band_of_its_spin_eV": 0.0, "distance_to_the_valence_top_of_the_other_spin_eV": 0.0}, "ground_state": {"method": "r²SCAN+U+rVV10", "program": "dft", "energy_above_hull_meV_per_atom": 81, "magnetic_order": "ferromagnetic", "kind_of_order_is_decided_in_this_method": false}, "notes_on_the_results": {"notes": ["The remaining notes are on the crystal's structure and ground state.", "The magnetic order is undecided, since the lowest states are too close to rank with confidence."], "on_the_method": {"known_error": "We have no test on magnets or on bands as narrow as its electrons' and holes', whose masses depend strongly on the functional and the U, and whose real carriers often hop as small polarons."}}, "run_times": {"this_property": ["r²SCAN+U+rVV10 single point with band energies, 4 runs (9 atoms, 150 k-points, spin-polarised): from 12 s (bands at 34 k-points) to 49 s (bands at 320 k-points) on 16 vCPUs (Intel Xeon), summing to 2.1 min.", "r²SCAN+U+rVV10 single point with band energies (9 atoms, 150 k-points, bands at 1 k-point, spin-polarised): 19 s on 4 vCPUs (Intel Xeon).", "BoltzTraP2, band interpolation and Boltzmann transport (9 atoms, 14 bands, 172 irreducible k-points): 5 s on 4 vCPUs (Intel Xeon).", "Together these used 35 vCPU-minutes."]}}